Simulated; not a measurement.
{"formula": "Ca2Ni12P7", "space_group": "P-6", "property": "surface energy and work function", "of": {"face": "(1 1 -2 0)", "terminations": ["P, with Ni (out of NiP) at 0.48 Å and Ni at 1.20 Å beneath it as cut", "P (out of NiP), with 2 Ni at 0.66 Å beneath it as cut"]}, "method": {"name": "r²SCAN on a slab", "program": "dft", "known_error": "In our r²SCAN tests, work functions were 0.2 eV too low on average and up to 0.7 (37 faces of 16 crystals), and five elements' mean surface energies within 21% of measurement; compounds' are untested."}, "notes": ["The slab has no spin, so any moment that Ni would take up at the face is left out.", "The surface stress is rough: in our test on one face of a metal, it went from 0.8 to 1.9 N/m with the mesh and the thickness.", "The cut isn't flat, but goes round some atoms.", "The slab's two sides differ, so its energy and stress are their means, and any pair of numbers is in the order of the terminations.", "The slab is bare and stoichiometric. A learned potential (PET-OMat) chose its cut and starting positions, from which r²SCAN relaxed it, with its middle held. A reconstruction may have been missed, and no other thickness was tried."], "values": {"mean_surface_energy_J_per_m2": 1.46, "work_function_eV": [4.12, 4.91], "mean_tensile_surface_stress_averaged_over_directions_N_per_m": 1.1, "outer_atoms_move_out_from_slab_middle_A": [{"P": -0.06}, {"P": 0.0}]}, "structure": {"cell": {"a": 9.007, "c": 3.651}, "sites": [["Ca", "1a", 0, 0, 0], ["Ca", "1d", "1/3", "2/3", 0.5], ["Ni", "3j", 0.0989, 0.393, 0], ["Ni", "3j", 0.3929, 0.2118, 0], ["Ni", "3k", 0.0466, 0.7627, 0.5], ["Ni", "3k", 0.5472, 0.1201, 0.5], ["P", "1e", "2/3", "1/3", 0], ["P", "3j", 0.0744, 0.6294, 0], ["P", "3k", 0.2643, 0.038, 0.5]], "relaxed_in": "r²SCAN", "starting_structure": "a calculated one from the Materials Cloud three-dimensional crystals database, as copied in the data set Massive Atomic Diversity", "slab": {"atoms": 63, "thickness_A": 13.5, "surface_cell": {"a": 3.65, "b": 15.6, "gamma": 90.0}}}, "ground_state": {"method": "r²SCAN", "program": "dft", "energy_above_hull_meV_per_atom": 17, "magnetic_order": "none"}, "notes_on_the_results": {"notes": ["The cut breaks 22.8 Ni–P (2.14 to 2.56 Å), 21.1 Ni–Ni (2.57 to 2.89 Å) and 7.0 Ca–P (2.85 to 2.88 Å) bonds per nm², for the two new faces together.", "Another cut of this face gives 1.39 J/m², as the mean of its two sides."]}, "run_times": {"this_property": ["The learned potential PET-OMat, first guess at the structure, which DFT may not use (21 atoms): 10 s on 4 vCPUs (AMD EPYC).", "The learned potential PET-OMat, screening and relaxations of candidate slabs, 4 runs: from 35 s (at most 112 atoms, 1 face) to 4.5 min (at most 112 atoms, 10 faces) on 16 vCPUs, summing to 7.6 min.", "r²SCAN relaxation in a fixed cell, 4 runs (cell with vacuum): from 39 s (42 atoms, 40 k-points, 5 steps) to 5.1 min (63 atoms, 30 k-points, 5 steps) on 16 vCPUs, summing to 11 min.", "r²SCAN single point, 7 runs: from 15 s (21 atoms, 648 k-points) to 4.8 min (63 atoms, 60 k-points, cell with vacuum) on 16 vCPUs, summing to 13 min.", "Together these used 8.5 vCPU-hours.", "These runs were for 4 cuts of its faces together."]}}